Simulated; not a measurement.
{"formula": "Co2Al5", "space_group": "P6_3/mmc", "property": "surface energy and work function", "of": {"face": "(1 0 -1 1)", "terminations": ["Al, with Al at 0.25 Å and 2 Co at 0.61 Å beneath it as cut", "Al, with 2 Co at 0.36 Å beneath it as cut"]}, "method": {"name": "r²SCAN on a slab", "program": "dft", "known_error": "In our r²SCAN tests, work functions were 0.2 eV too low on average and up to 0.7 (37 faces of 16 crystals), and five elements' mean surface energies within 21% of measurement; compounds' are untested."}, "notes": ["The slab has no spin, so any moment that Co would take up at the face is left out.", "The surface stress is rough: in our test on one face of a metal, it went from 0.8 to 1.9 N/m with the mesh and the thickness.", "The cut breaks 30.2 Al–Al (2.60 to 3.08 Å) and 22.3 Co–Al (2.32 to 2.66 Å) bonds per nm², for the two new faces together.", "The slab's two sides differ, so its energy and stress are their means, and any pair of numbers is in the order of the terminations.", "The slab is bare and stoichiometric. A learned potential (PET-OMat) chose its cut and starting positions, from which r²SCAN relaxed it, with its middle held. A reconstruction may have been missed, and no other thickness was tried."], "structure": {"cell": {"a": 7.613, "c": 7.519}, "sites": [["Co", "2c", "1/3", "2/3", 0.25], ["Co", "6h", 0.8731, 0.7462, 0.25], ["Al", "2a", 0, 0, 0], ["Al", "6h", 0.5318, 0.0636, 0.25], ["Al", "12k", 0.1939, 0.3878, 0.0609]], "relaxed_in": "r²SCAN", "starting_structure": "a measured one from the Crystallography Open Database", "slab": {"atoms": 84, "thickness_A": 14.9, "surface_cell": {"a": 7.61, "b": 10.7, "gamma": 69.2}}}, "values": {"mean_surface_energy_J_per_m2": 1.93, "work_function_eV": [4.28, 4.47], "mean_tensile_surface_stress_averaged_over_directions_N_per_m": 1.8, "outer_atoms_move_out_from_slab_middle_A": [{"Al": -0.01}, {"Al": 0.14}]}, "ground_state": {"method": "r²SCAN", "program": "dft", "energy_above_hull_meV_per_atom": 0, "magnetic_order": "none"}, "notes_on_the_results": {"notes": ["Another cut of this face gives 1.93 J/m², as the mean of its two sides."]}, "run_times": {"this_property": ["The learned potential PET-OMat, first guess at the structure, which DFT may not use (28 atoms): 8 s on 4 vCPUs (AMD EPYC).", "The learned potential PET-OMat, screening and relaxations of candidate slabs, 4 runs: from 76 s (at most 112 atoms, 1 face) to 3.1 min (at most 112 atoms, 8 faces) on 16 vCPUs, summing to 8.7 min.", "r²SCAN relaxation in a fixed cell, 6 runs (cell with vacuum): from 2.1 min (56 atoms, 25 k-points, 4 steps) to 20 min (84 atoms, 25 k-points, 6 steps) on 16 vCPUs (AMD EPYC), summing to 60 min.", "r²SCAN single point, 10 runs: from 19 s (28 atoms, 576 k-points) to 12 min (112 atoms, 40 k-points, cell with vacuum) on 16 vCPUs, summing to 34 min.", "Together these used 27 vCPU-hours.", "These runs were for 6 cuts of its faces together."]}}